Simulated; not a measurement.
{"formula": "Sc2GeSe4", "space_group": "Fd-3m", "property": "point defect", "of": {"defect": "Ge on Se's site"}, "method": {"name": "r²SCAN+rVV10 supercell at one k-point, searched from several starting structures in PBEsol, corrected for its size, and set against HSE06's band edges", "program": "VASP 6.6.1, with our DFT code for the band edges and the permittivity, and pydefect 0.10.1 for the correction"}, "notes": ["Charges from +2 to −2 were calculated, in a supercell of 56 atoms whose images lie 11.3 Å apart. There, at one mean-value k-point, away from Γ, VASP relaxed 18 defect structures with PBEsol, and then, with r²SCAN+rVV10, the best at each charge that the defect held. A relaxation stops, often at its first step in the second functional, once it is predicted to gain under 4 meV more in the first or 8 meV in the second, and that gain is counted. One that runs out of steps may have up to 50 meV left. The size correction (after Kumagai and Oba) uses a static permittivity of 21."], "caution": "Some of these results are doubtful; see the notes after them.", "structure": {"origin_choice": 2, "cell": {"a": 11.253}, "sites": [["Sc", "16c", 0, 0, 0], ["Ge", "8b", 0.375, 0.375, 0.375], ["Se", "32e", 0.2402, 0.2402, 0.2402]], "relaxed_in": "r²SCAN+rVV10", "starting_structure": "a calculated one from the Open Quantum Materials Database"}, "values": {"host_band_gap_eV": 1.25, "stable_charges": [1, 0, -1, -2], "transition_levels": [{"charges": "+1/0", "above_valence_band_eV": 0.08, "below_conduction_band_eV": 1.17}, {"charges": "0/-1", "above_valence_band_eV": 0.51, "below_conduction_band_eV": 0.74}, {"charges": "-1/-2", "above_valence_band_eV": 0.66, "below_conduction_band_eV": 0.59}], "formation_energy_with_fermi_level_at_valence_band_top_eV": {"+2": 2.76, "+1": 2.57, "0": 2.65, "-1": 3.16, "-2": 3.81}, "formation_energy_with_fermi_level_in_mid_gap_eV": 2.54, "growth_for_these_energies": {"favours_the_defect": "most", "chemical_potentials_from_elements_at_0_K_eV": {"Ge": 0.0, "Se": -0.48}, "in_equilibrium_with": ["the phases into which the crystal would decompose, in its place", "elemental Ge", "solid GeSe from Alexandria"]}, "opposite_growth": {"chemical_potentials_from_elements_at_0_K_eV": {"Ge": -0.07, "Se": -0.42}, "in_equilibrium_with": ["the phases into which the crystal would decompose, in its place", "solid GeSe from Alexandria", "solid GeSe₂ from the Materials Project"], "adds_to_formation_energy_eV": 0.13}, "unpaired_electrons": {"+1": 1, "0": 0, "-1": 1, "-2": 0}, "capture_of_a_carrier": {"charge_before": -2, "captures": "hole", "zero_phonon_line_eV": 0.66, "relaxation_energy_eV": 0.12, "mean_phonon_energy_meV": 24, "huang_rhys_factor": 5.2, "classical_barrier_to_nonradiative_capture_eV": 0.57, "emission_peak_if_radiative_eV": 0.53, "emission_width_at_300_K_eV": 0.2}}, "ground_state": {"method": "r²SCAN+rVV10", "program": "our DFT code", "energy_above_hull_meV_per_atom": 88, "magnetic_order": "none"}, "notes_on_the_results": {"notes": ["Aligned by the mean electrostatic potential, HSE06's valence-band top lies 0.05 eV below r²SCAN+rVV10's, and its conduction-band bottom 0.38 eV above r²SCAN+rVV10's, whose gap is 0.82 eV with the supercell's settings. Unless it is said below, a deep level stays put while those edges move, so its depth changes by that edge's shift.", "At a charge of −2, it has 1 Ge at 2.38 Å and 3 Sc at 2.66 Å, where Se had 1 Ge at 2.63 Å and 3 Sc at 2.71 Å. At a charge of −1, with one unpaired electron and 34% of the atoms' spin on two Ge, it has 1 Ge at 2.35 Å and 3 Sc at 2.69 Å, where Se had 1 Ge at 2.63 Å and 3 Sc at 2.71 Å. At a charge of 0, it has 1 Ge at 2.34 Å and 3 Sc at 2.71 Å, where Se had 1 Ge at 2.63 Å and 3 Sc at 2.71 Å. At a charge of +1, with one unpaired electron and 50% of the atoms' spin on one Ge, it has 1 Ge at 2.42 Å and 3 Sc at 2.75 to 2.85 Å, where Se had 1 Ge at 2.63 Å and 3 Sc at 2.71 Å.", "These energies put the crystal 88 meV per atom above its competing phases of other formulas, so it is taken as level with them, which narrows the chemical potentials' range or fixes them.", "At a charge of −2 the defect can capture a hole from the valence-band top, which frees 0.66 eV. The atoms then move, by 2.1 amu^½ Å in mass-weighted distance, and give 0.12 eV to phonons, so the emission peaks at 0.53 eV. Of that relaxation, 0.03 eV is the correction for the cell's size, mostly for the ions' polarisation beyond it. The motion and its forces are only those within the cell. By the forces that set off that motion, the phonons' mean energy is 24 meV, and so the Huang–Rhys factor is 5.2. That makes the band 0.13 eV wide at half its height in the cold, and 0.20 eV at 300 K. The two states' parabolas cross 0.57 eV up, which is the classical barrier to capture without light. Any error in HSE06's gap passes into these energies. Stiff modes rule the phonons' mean energy, so the Huang–Rhys factor is a lower bound. In our tests in GaN, this method's emission peaks were 0.15 to 0.9 eV too low.", "No growth is in equilibrium with so unstable a crystal. Its own atoms' chemical potentials are on average 0.09 eV higher than those that are used, and one element's may be many times that, which would shift the formation energies, but not the levels.", "The level (+1/0) lies so near the valence-band top that the charge +1 may not be stable. The charge −1 is stable by only 0.07 eV, which is within this method's error, so it may not be stable at all. Only the nearest neighbours are listed, so longer bonds may be left out.", "The remaining notes are on the crystal's structure and ground state.", "Another structure of this formula, one built by analogy in space group Pnma, lies 16 meV per atom below the crystal.", "At its size, the gap in r²SCAN+rVV10 is typically 20 to 40% too narrow, by our tests, and can be under half the real one."], "on_the_method": {"known_error": "This sort of defect wasn't checked systematically, but donors' levels deeper than 0.1 eV were 0.4 eV from measured ones on average, and anion vacancies' 0.6 eV; formation energies were 0.5 eV off for Schottky and Frenkel pairs, nearly all in halides, and a like calculation of neutral oxygen vacancies was 0.8 eV off."}}, "run_times": {"this_property": ["Our DFT code, r²SCAN single point, 2 runs (14 atoms): 8 s (3×3×3 k-mesh) and 10 s (5×5×5 k-mesh) on 4 vCPUs (AMD EPYC).", "Our DFT code, r²SCAN single point with band energies, 3 runs (14 atoms, 4×4×4 k-mesh): from 12 s (bands at 15 k-points) to 16 s (bands at 33 k-points) on 4 vCPUs (AMD EPYC), summing to 42 s.", "Our DFT code, HSE06 single point with band energies (14 atoms, 4×4×4 k-mesh, bands at 2 k-points): 1.9 min on 16 vCPUs (AMD EPYC).", "Our DFT code, r²SCAN single point with band energies (14 atoms, 4×4×4 k-mesh, bands at 4 k-points): 9 s on 4 vCPUs (AMD EPYC).", "Our DFT code, r²SCAN DFPT Γ-point phonons, permittivity and Born charges with their ground state (14 atoms, 4×4×4 k-mesh, 6×6×6 k-mesh for the density and further k-points of its own for the field's response): 73 s on 16 vCPUs (AMD EPYC).", "pydefect, finite-size charge corrections, 22 runs: 2 to 4 s each on 4 vCPUs, summing to 61 s.", "Its runs, timed or not, include those on the perfect crystal, and any on an element, but not those behind its hull of competing phases."]}}